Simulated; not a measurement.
{"formula": "PtSi3P2", "space_group": "P1", "property": "large polarons", "method": {"name": "r²SCAN, by Fröhlich's model and Feynman's solution of it, from the band masses, the Born charges and the vibrations at Γ", "program": "dft", "known_error": "In our tests on six simple semiconductors and halides, the electrons' coupling lay within 20% of the value that follows from measurements in five (listed by Devreese, arXiv:cond-mat/0004497) and was half of it in CuCl (whose measured phonon we took from memory), and holes, edges of d or f bands and compounds of Pb, Bi or Po weren't tested."}, "notes": ["Spin–orbit coupling is left out. Where an edge is made of the levels of Pt, other than s levels, it can change that carrier's mass severalfold, and the other values change with the mass.", "Masses are in electron masses, at the polar phonons' energy from each band edge, and α is the Fröhlich coupling. The model leaves out short-range forces, which can trap a carrier whatever its α.", "Here k is in the reciprocal vectors of the cell that is given."], "caution": "Some of these results are doubtful; see the notes after them.", "structure": {"cell": {"a": 4.868, "b": 5.502, "c": 8.104, "alpha": 91.51, "beta": 93.48, "gamma": 108.03}, "sites": [["Pt", "1a", 0, 0, 0], ["Pt", "1a", 0.1471, 0.283, 0.442], ["Si", "1a", 0.2045, 0.7375, 0.8379], ["Si", "1a", 0.3245, 0.0389, 0.2457], ["Si", "1a", 0.5012, 0.3092, 0.6743], ["Si", "1a", 0.7083, 0.6155, 0.1107], ["Si", "1a", 0.8134, 0.2471, 0.1961], ["Si", "1a", 0.8156, 0.8932, 0.5152], ["P", "1a", 0.339, 0.403, 0.9203], ["P", "1a", 0.4431, 0.682, 0.3273], ["P", "1a", 0.6423, 0.9778, 0.7593], ["P", "1a", 0.9427, 0.5554, 0.6046]], "relaxed_in": "r²SCAN", "starting_structure": "a calculated one from the Materials Project"}, "values": {"electron_frohlich_coupling": 0.064, "electron_polaron_binding_meV": 2.6, "electron_polaron_mass_m_e": 0.25, "hole_frohlich_coupling": 0.071, "hole_polaron_binding_meV": 2.9, "hole_polaron_mass_m_e": 0.33, "mean_longitudinal_polar_phonon_meV": 41}, "ground_state": {"method": "r²SCAN", "program": "dft", "energy_above_hull_meV_per_atom": 0, "magnetic_order": "none"}, "notes_on_the_results": {"notes": ["ε∞ is 16.34 and ε₀ is 18.2, and 1/ε∞ − 1/ε₀, as a mean over directions, is 0.00633. The longitudinal polar modes that screen most lie between 23 and 64 meV.", "Electrons, at Γ: the conductivity mass is 0.24, and α uses ⟨√m⟩² = 0.30. Summed over the polar modes, α is 0.06, and with a mean phonon of 41 meV the length √(ħ/2mω) is 17.8 Å. The polaron is bound by 2.6 meV, and its mass is 0.25. With the band's anisotropy, the coupling is taken to add to the polaron's mass as α = 0.08 would in a round band. By direction and band, the masses run from about 0.14 to 1.5 or more, so one mass stands for them only roughly.", "Holes, at a point near k = (0.39, −0.62, 0.21): the conductivity mass is 0.32, and α uses ⟨√m⟩² = 0.37. Summed over the polar modes, α is 0.07, and with a mean phonon of 41 meV the length √(ħ/2mω) is 16.0 Å. The polaron is bound by 2.9 meV, and its mass is 0.33. With the band's anisotropy, the coupling is taken to add to the polaron's mass as α = 0.08 would in a round band. By direction and band, the masses run from about 0.17 to 0.74 or more, so one mass stands for them only roughly. Another valley at a point near k = (0.37, 0.13, 0.41), 0.10 eV further from the gap, is left out.", "With so narrow a calculated gap, ε∞ and a light band's mass can be far off, and the polarons' values with them.", "The remaining notes are on the crystal's structure and ground state.", "At its size, the gap in r²SCAN is typically 20 to 40% too narrow, by our tests, and can be under half the real one."]}, "run_times": {"this_property": ["r²SCAN DFPT Γ-point phonons, permittivity and Born charges with their ground state (12 atoms, 120 k-points, further k-points of its own for the field's response): 2.0 min on 16 vCPUs (AMD EPYC).", "r²SCAN single point with band energies, 5 runs (12 atoms, 120 k-points): from 9 s (bands at 15 k-points) to 28 s (bands at 393 k-points) on 16 vCPUs (AMD EPYC), summing to 75 s.", "r²SCAN single point with band energies, 2 runs (12 atoms, 120 k-points, bands at 1 k-point): 18 to 19 s each on 4 vCPUs (AMD EPYC).", "Together these used 54 vCPU-minutes."]}}